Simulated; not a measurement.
{"formula": "LiBH2", "space_group": "Cm", "property": "spin–orbit splittings at the band edges", "method": {"name": "r²SCAN with spin–orbit coupling", "program": "dft", "known_error": "In our tests on 11 semiconductors with no atom heavier than tellurium, r²SCAN's split-off energies were typically 5% under the measured ones (in Carrier and Wei, arXiv:cond-mat/0403409), while its gaps are usually too narrow, and its spin splittings have had only one test against measurement (Sakano et al., arXiv:1205.3005)."}, "notes": ["The bands, and so the gap, were made self-consistent with spin–orbit coupling, with no atom moved.", "Coordinates of k are in the reciprocal axes of the conventional cell.", "The remaining notes are on the crystal's structure and ground state.", "The gap in r²SCAN is typically 20 to 30% too narrow, by our tests."], "values": {"r²SCAN_gap_without_the_coupling_eV": 2.76, "r²SCAN_gap_with_the_coupling_eV": 2.76, "valence_top_at": "zone-boundary point k = (0, 0, 0.5)", "conduction_bottom_at": "zone-boundary point k = (1, 0, 0)", "valence_spin_splitting_meV": 0, "valence_spin_splitting_coefficient_α_eV_Å": "under 0.05", "conduction_spin_splitting_meV": 0, "conduction_spin_splitting_coefficient_α_eV_Å": "under 0.05"}, "structure": {"cell": {"a": 8.154, "b": 3.139, "c": 4.885, "beta": 97.82}, "sites": [["Li", "2a", 0, 0, 0], ["Li", "2a", 0.2683, 0, 0.444], ["B", "2a", 0.004, 0, 0.5024], ["B", "2a", 0.5169, 0, 0.3252], ["H", "2a", 0.1183, 0, 0.7011], ["H", "2a", 0.4026, 0, 0.1194], ["H", "2a", 0.6405, 0, 0.196], ["H", "2a", 0.8784, 0, 0.6253]], "relaxed_in": "r²SCAN", "starting_structure": "a calculated one from the Alexandria database"}, "ground_state": {"method": "r²SCAN", "program": "dft", "energy_above_hull_meV_per_atom": 57, "magnetic_order": "none"}, "notes_on_the_results": {"notes": ["Without the coupling, neither edge is a threefold level that lies clear of the other bands, so no split-off energy is given.", "Spins at the valence edge: the band's two branches lie within 1 meV of each other. Near the zone-boundary point k = (0, 0, 0.5) they have no splitting that is linear in k, or one with a coefficient under 0.05 eV Å.", "Spins at the conduction edge: the band's two branches lie within 1 meV of each other. Near the zone-boundary point k = (1, 0, 0) they have no splitting that is linear in k, or one with a coefficient under 0.05 eV Å."]}, "run_times": {"this_property": ["r²SCAN+SOC single point with band energies (8 atoms, 162 k-points, with a search for the band edges over many further k-points): 6 s on 16 vCPUs (Intel Xeon)."]}}